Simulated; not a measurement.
{"formula": "C4H4CaO6", "space_group": "C2/c", "property": "point defect", "of": {"defect": "N on O's site", "site": ["O", "8f", 0.0482, 0.3393, 0.9859]}, "method": {"name": "HSE06 supercell at one k-point, with the atoms held where r²SCAN+rVV10 left them after a search in PBEsol, and corrected for its size", "program": "VASP 6.6.1, with our DFT code for the band gap and the permittivities, and pydefect 0.10.1 for the correction"}, "notes": ["Only the nearest neighbours are listed, so longer bonds may be left out.", "The remaining notes are on the crystal's structure and ground state.", "The gap in r²SCAN+rVV10 is typically 20 to 30% too narrow, by our tests."], "caution": "Some of these results are doubtful; see the notes after them.", "values": {"host_band_gap_eV": 6.31, "stable_charges": [1, -1], "transition_levels": [{"charges": "+1/-1", "above_valence_band_eV": 2.6, "below_conduction_band_eV": 3.7}]}, "structure": {"cell": {"a": 17.462, "b": 7.839, "c": 9.404, "beta": 121.6}, "sites": [["Ca", "8f", 0.1249, 0.2308, 0.2989], ["H", "8f", 0.0745, 0.4044, 0.8511], ["H", "8f", 0.1313, 0.1044, 0.9347], ["H", "8f", 0.1549, 0.4186, 0.6509], ["H", "8f", 0.2298, 0.2237, 0.8866], ["C", "8f", 0.0262, 0.305, 0.5317], ["C", "8f", 0.1146, 0.351, 0.6906], ["C", "8f", 0.1656, 0.1863, 0.7763], ["C", "8f", 0.1886, 0.088, 0.6638], ["O", "8f", 0.0329, 0.2305, 0.419], ["O", "8f", 0.0482, 0.3393, 0.9859], ["O", "8f", 0.1048, 0.4605, 0.7988], ["O", "8f", 0.1152, 0.0805, 0.8193], ["O", "8f", 0.1695, 0.0676, 0.1419], ["O", "8f", 0.2261, 0.1683, 0.5999]], "relaxed_in": "r²SCAN+rVV10", "starting_structure": "a measured one from the Crystallography Open Database"}, "ground_state": {"method": "r²SCAN+rVV10", "program": "our DFT code", "energy_above_hull_meV_per_atom": 133, "magnetic_order": "none"}, "notes_on_the_results": {"notes": ["Charges from +1 to −1 were calculated, in a supercell of 120 atoms whose images lie 9.6 Å apart. There, at one mean-value k-point, away from Γ, VASP relaxed 13 defect structures with PBEsol, and then, with r²SCAN+rVV10, the best at each charge that the defect held. A relaxation stops, often at its first step in the second functional, once it is predicted to gain under 4 meV more in the first or 8 meV in the second, and that gain is counted. One that runs out of steps may have up to 50 meV left. The size correction (after Kumagai and Oba) uses a static permittivity of 4.7 to 5.5 by axis. Of three sites it is on the one that is lowest at a charge of −1, by 0.58 and 0.84 eV in PBEsol. Its other charges were started only there, and on another site its levels may differ. Of the six sites that O has, only three were calculated.", "VASP then ran HSE06 on three of the defect's structures and on the perfect cell, with the atoms held. Those are the states that were stable in r²SCAN or might become so, and the hybrid hasn't tested any other charge. The valence-band top is the perfect cell's highest level, moved by r²SCAN's step from its k-point to the true top, and the gap of 6.3 eV is HSE06's by our DFT code.", "As the Fermi level rises through the gap, the defect's charge goes from +1 to −1. (+1/−1) lies 2.60 eV above the valence-band top and 3.70 eV below the conduction-band bottom. It takes more than one electron at once (negative U), and there the charge 0 lies 0.22 eV higher.", "Counting from the valence-band top, the study from r²SCAN+rVV10's energies, in the same gap, has (+1/−1) at 2.49 eV.", "At a charge of −1, it has 1 H at 1.04 Å and 1 C at 1.29 Å, where O had 1 C at 1.25 Å. At a charge of +1, it has 1 C at 1.20 Å, where O had 1 C at 1.25 Å, and lies 1.3 Å off the site.", "HSE06 often makes so wide a gap too narrow, by a few tenths of an eV or, in the widest, by over 2 eV, so levels may lie further from one edge or both than is given, and one just inside the true gap may be missed."], "on_the_method": {"known_error": "Only two deep acceptors' levels were checked, which were 0.06 and 0.13 eV deeper than measured."}}, "run_times": {"this_property": ["Our DFT code, r²SCAN single point, 2 runs (60 atoms): 9 s (24 k-points) and 16 s (72 k-points) on 16 vCPUs (AMD EPYC).", "Our DFT code, r²SCAN single point with band energies, 4 runs (60 atoms): from 12 s (24 k-points, bands at 15 k-points) to 33 s (24 k-points, bands at 64 k-points) on 16 vCPUs, summing to 75 s.", "Our DFT code, HSE06 single point (60 atoms, 16 k-points): 1.9 min on 16 vCPUs (AMD EPYC).", "Our DFT code, r²SCAN DFPT Γ-point phonons, permittivity and Born charges with their ground state (60 atoms, 24 k-points, further k-points of its own for the field's response): 5.1 min on 16 vCPUs (Intel Xeon).", "pydefect, finite-size charge corrections, 16 runs: 2 to 4 s each on 4 vCPUs (AMD EPYC), summing to 43 s.", "Its runs, timed or not, include those on the perfect crystal, and the semilocal search for the defect's structures."]}}